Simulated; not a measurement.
{"formula": "KTaS4", "space_group": "C2/c", "property": "effective masses", "method": {"name": "r²SCAN+rVV10 without spin–orbit coupling or phonons, as the bare bands' conductivity masses, averaged over each edge's carriers at 300 K", "program": "The DFT code and BoltzTraP2 26.3.1", "known_error": "In our tests against HSE06 with spin–orbit coupling, r²SCAN's mean masses were 8% off for the electrons of 12 semiconductors and 13% off for the holes of nine, which were mostly too light."}, "notes": ["A carrier's mass is the harmonic mean over directions.", "The distance to the next band is the least at one k-point, among the states within 0.1 eV of the edge.", "Coordinates of k are in the reciprocal axes of the conventional cell.", "The remaining notes are on the crystal's structure and ground state.", "The gap in r²SCAN+rVV10 is typically 20 to 30% too narrow, by our tests."], "structure": {"cell": {"a": 7.744, "b": 12.218, "c": 6.527, "beta": 92.62}, "sites": [["K", "4e", 0, 0.1339, 0.25], ["Ta", "4e", 0, 0.5603, 0.25], ["S", "8f", 0.1064, 0.2621, 0.6588], ["S", "8f", 0.2079, 0.4765, 0.0286]], "relaxed_in": "r²SCAN+rVV10", "starting_structure": "a calculated one from the Alexandria database"}, "values": {"electron_mass_mₑ": 0.53, "electron_masses_by_direction_mₑ": {"at 2° from c": 0.28, "at 2° from the normal to the bc plane": 0.89, "along b": 1.1}, "electron_density_of_states_mass_mₑ": 0.61, "effective_density_of_conduction_states_at_300_K_per_cm3": 1.2e+19, "conduction_bottom_at": "zone-boundary point k = (0, 1, 0)", "distance_to_the_next_conduction_band_eV": 0.77, "hole_mass_mₑ": 2.1, "hole_masses_by_direction_mₑ": {"along b": 1.7, "at 5° from [10−1]": 2.1, "at 4° from [101]": 2.9}, "hole_density_of_states_mass_mₑ": 3.8, "effective_density_of_valence_states_at_300_K_per_cm3": 1.8e+20, "valence_top_at": "near k = (0.48, 0, 0.29)", "distance_to_the_next_valence_band_eV": 0.21}, "ground_state": {"method": "r²SCAN+rVV10", "program": "dft", "energy_above_hull_meV_per_atom": 49, "magnetic_order": "none"}, "run_times": {"this_property": ["r²SCAN+rVV10 single point with band energies, 6 runs (12 atoms, 36 k-points): from 6 s (bands at 63 k-points) to 13 s (bands at 320 k-points) on 16 vCPUs, summing to 54 s.", "r²SCAN+rVV10 single point with band energies (12 atoms, 36 k-points, bands at 1 k-point): 9 s on 4 vCPUs (Intel Xeon).", "BoltzTraP2, band interpolation and Boltzmann transport (12 atoms, 4 bands, 775 irreducible k-points): 22 s on 4 vCPUs (AMD EPYC).", "Together these used 16 vCPU-minutes."]}}